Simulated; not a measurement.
{"material": "amorphous P₂Zr₂O₉ on GaN", "family": "amorphous insulators on GaN and silicon carbide", "design": {"channel": "GaN", "host": "Zr", "guest": "P", "share": 0.5, "nitrogen": 0}, "what": "one periodic stack of amorphous P₂Zr₂O₉ and GaN(0001), with two interfaces", "formula": "Ga120Zr16H18N120O81P16", "method": "Quenched from the melt with the learned potential PET-MAD, and partly relaxed in r²SCAN with the channel's inner planes held. The barriers use this stack's line-up, HSE06 edges for the channel, and dielectric-dependent PBE0 edges for the vibrating glass. The channel is two mirrored halves, whose backs are capped with hydrogen and face each other across a gap.", "check_against_measurements": {"summary": "Barriers for holes were compared with 18 photoemission values from three groups, mostly of simple oxides on GaN. A change of insulator within one group's values was 0.63 eV off, against 1.03 eV for predicting no change, but among the metal oxides alone it was hardly better than predicting no change. Barriers for electrons failed the same check (1.6 eV off, no better than no change), and oxynitrides, the interface's own dipole and the other properties are unchecked.", "properties": {"barrier for holes": {"bar": "missed, with an error in a change of 0.63 eV, where 0.5 was allowed and predicting no change gives 1.03", "least_change_taken_as_resolved": "0.65 eV"}}, "failed": {"barrier for electrons": "an error in a change of 1.63 eV, against a bar of 0.50 and 1.60 for predicting no change"}}, "known_limit": "Against 12 measured cases on GaN and SiC, ten of this method's conduction edges were within about 0.8 eV, as often high as low. MgO's was about 3 eV too low, and that of an oxide of Al and Ti 1.5 eV too high. So a change in the barrier for electrons between insulators was no better than predicting none.", "caveats": ["By our own rule, a cell is partly crystallised if its cations' strongest Bragg peak is over half a perfect crystal's. Glassy ones have 0.15 to 0.4 of it, and some lie between.", "The hybrid's gaps of these glasses can miss those of real films by about 2 eV either way. Silica's is 9.9 eV against a measured 8.9 (Afanas'ev and Stesmans, 2000), and MgO's barriers on GaN are 2.3 eV for holes and 0.1 for electrons, against a measured 1.2 and 2.8 (Supardan and colleagues, 2019)."], "against_photoemission": "This very pair wasn't compared. In the check's ZrO₂ on GaN, the insulator's conduction edge over the channel's valence edge is 0.32 eV below one group's measured value, and the barrier for holes is 0.75 eV above one group's measured value. This design may miss by another amount.", "quench_ps": 13.8, "partly_crystallised": false, "strongest_bragg_peak_of_the_cations": 0.211, "barriers_ev": {"electrons": 3.199, "holes": 1.261}, "r2scan_gap_at_one_k_point_ev": 2.383, "largest_force_left_ev_angstrom": 0.11, "structure_from_learned_potential": {"lattice_angstrom": [[9.567, 5.524, 0.0], [-9.567, 5.524, 0.0], [0.0, 0.0, 45.186]], "sites_fractional": [["Ga", 0.003, 0.5155, 0.6242], ["Ga", 0.1732, 0.8393, 0.6186], ["Ga", 0.9946, 0.996, 0.6216], ["Ga", 0.1664, 0.3342, 0.6198], ["Ga", 0.3316, 0.6667, 0.6193], ["Ga", 0.3338, 0.1678, 0.6189], ["Ga", 0.4974, 0.505, 0.618], ["Ga", 0.6657, 0.8376, 0.6187], ["Ga", 0.5004, 0.0042, 0.6207], ["Ga", 0.6635, 0.3372, 0.6223], ["Ga", 0.826, 0.6659, 0.623], ["Ga", 0.831, 0.1683, 0.6205], ["N", 0.166, 0.6677, 0.6062], ["N", 0.3368, 0.0017, 0.6046], ["N", 0.1615, 0.1641, 0.6075], ["N", 0.3294, 0.5001, 0.6046], ["N", 0.4955, 0.8349, 0.6063], ["N", 0.499, 0.3387, 0.6059], ["N", 0.6649, 0.6715, 0.6058], ["N", 0.835, 0.0039, 0.6057], ["N", 0.6663, 0.1719, 0.6067], ["N", 0.8341, 0.5022, 0.6084], ["N", 0.9986, 0.8307, 0.608], ["N", 0.9994, 0.3418, 0.6101], ["Ga", 0.166, 0.6658, 0.5632], ["Ga", 0.3344, 0.9998, 0.5624], ["Ga", 0.1656, 0.1657, 0.5636], ["Ga", 0.3331, 0.5001, 0.5624], ["Ga", 0.4991, 0.8338, 0.5632], ["Ga", 0.5005, 0.334, 0.5631], ["Ga", 0.6671, 0.6675, 0.563], ["Ga", 0.834, 0.0007, 0.5631], ["Ga", 0.6663, 0.1675, 0.5637], ["Ga", 0.8337, 0.5001, 0.5646], ["Ga", 0.9992, 0.8325, 0.5641], ["Ga", 0.9996, 0.3352, 0.5645], ["N", 0.0, 0.5, 0.5493], ["N", 0.1667, 0.8333, 0.5493], ["N", 0.0, 0.0, 0.5493], ["N", 0.1667, 0.3333, 0.5493], ["N", 0.3333, 0.6667, 0.5493], ["N", 0.3333, 0.1667, 0.5493], ["N", 0.5, 0.5, 0.5493], ["N", 0.6667, 0.8333, 0.5493], ["N", 0.5, 0.0, 0.5493], ["N", 0.6667, 0.3333, 0.5493], ["N", 0.8333, 0.6667, 0.5493], ["N", 0.8333, 0.1667, 0.5493], ["Ga", 0.0, 0.5, 0.506], ["Ga", 0.1667, 0.8333, 0.506], ["Ga", 0.0, 0.0, 0.506], ["Ga", 0.1667, 0.3333, 0.506], ["Ga", 0.3333, 0.6667, 0.506], ["Ga", 0.3333, 0.1667, 0.506], ["Ga", 0.5, 0.5, 0.506], ["Ga", 0.6667, 0.8333, 0.506], ["Ga", 0.5, 0.0, 0.506], ["Ga", 0.6667, 0.3333, 0.506], ["Ga", 0.8333, 0.6667, 0.506], ["Ga", 0.8333, 0.1667, 0.506], ["N", 0.1667, 0.6667, 0.4918], ["N", 0.3333, 1.0, 0.4918], ["N", 0.1667, 0.1667, 0.4918], ["N", 0.3333, 0.5, 0.4918], ["N", 0.5, 0.8333, 0.4918], ["N", 0.5, 0.3333, 0.4918], ["N", 0.6667, 0.6667, 0.4918], ["N", 0.8333, 1.0, 0.4918], ["N", 0.6667, 0.1667, 0.4918], ["N", 0.8333, 0.5, 0.4918], ["N", 0.0, 0.8333, 0.4918], ["N", 1.0, 0.3333, 0.4918], ["Ga", 0.1667, 0.6667, 0.4485], ["Ga", 0.3333, 1.0, 0.4485], ["Ga", 0.1667, 0.1667, 0.4485], ["Ga", 0.3333, 0.5, 0.4485], ["Ga", 0.5, 0.8333, 0.4485], ["Ga", 0.5, 0.3333, 0.4485], ["Ga", 0.6667, 0.6667, 0.4485], ["Ga", 0.8333, 1.0, 0.4485], ["Ga", 0.6667, 0.1667, 0.4485], ["Ga", 0.8333, 0.5, 0.4485], ["Ga", 0.0, 0.8333, 0.4485], ["Ga", 1.0, 0.3333, 0.4485], ["N", 0.0, 0.5, 0.4343], ["N", 0.1667, 0.8333, 0.4343], ["N", 0.0, 0.0, 0.4343], ["N", 0.1667, 0.3333, 0.4343], ["N", 0.3333, 0.6667, 0.4343], ["N", 0.3333, 0.1667, 0.4343], ["N", 0.5, 0.5, 0.4343], ["N", 0.6667, 0.8333, 0.4343], ["N", 0.5, 0.0, 0.4343], ["N", 0.6667, 0.3333, 0.4343], ["N", 0.8333, 0.6667, 0.4343], ["N", 0.8333, 0.1667, 0.4343], ["Ga", 0.0, 0.5, 0.391], ["Ga", 0.1667, 0.8333, 0.391], ["Ga", 0.0, 0.0, 0.391], ["Ga", 0.1667, 0.3333, 0.391], ["Ga", 0.3333, 0.6667, 0.391], ["Ga", 0.3333, 0.1667, 0.391], ["Ga", 0.5, 0.5, 0.391], ["Ga", 0.6667, 0.8333, 0.391], ["Ga", 0.5, 0.0, 0.391], ["Ga", 0.6667, 0.3333, 0.391], ["Ga", 0.8333, 0.6667, 0.391], ["Ga", 0.8333, 0.1667, 0.391], ["N", 0.1667, 0.6667, 0.3769], ["N", 0.3333, 1.0, 0.3769], ["N", 0.1667, 0.1667, 0.3769], ["N", 0.3333, 0.5, 0.3769], ["N", 0.5, 0.8333, 0.3769], ["N", 0.5, 0.3333, 0.3769], ["N", 0.6667, 0.6667, 0.3769], ["N", 0.8333, 1.0, 0.3769], ["N", 0.6667, 0.1667, 0.3769], ["N", 0.8333, 0.5, 0.3769], ["N", 0.0, 0.8333, 0.3769], ["N", 1.0, 0.3333, 0.3769], ["H", 0.3333, 1.0, 0.3543], ["H", 0.1667, 0.1667, 0.3543], ["H", 0.3333, 0.5, 0.3543], ["H", 0.5, 0.8333, 0.3543], ["H", 0.6667, 0.6667, 0.3543], ["H", 0.6667, 0.1667, 0.3543], ["H", 0.8333, 0.5, 0.3543], ["H", 0.0, 0.8333, 0.3543], ["H", 1.0, 0.3333, 0.3543], ["Ga", 0.9978, 0.4999, 0.0022], ["Ga", 0.1643, 0.8315, 0.0028], ["Ga", 0.0022, 0.0036, 0.0001], ["Ga", 0.1698, 0.3382, 0.9987], ["Ga", 0.3369, 0.6658, 0.0009], ["Ga", 0.3362, 0.1674, 0.9978], ["Ga", 0.5016, 0.4991, 0.0002], ["Ga", 0.6667, 0.8371, 0.0029], ["Ga", 0.4979, 0.9974, 0.9999], ["Ga", 0.6649, 0.331, 0.0002], ["Ga", 0.8322, 0.6672, 0.0028], ["Ga", 0.8344, 0.1707, 0.9977], ["N", 0.1687, 0.6656, 0.0143], ["N", 0.3321, 0.9988, 0.0134], ["N", 0.1709, 0.1705, 0.0129], ["N", 0.3366, 0.5014, 0.0146], ["N", 0.4979, 0.8343, 0.0159], ["N", 0.499, 0.3305, 0.0147], ["N", 0.667, 0.6695, 0.0145], ["N", 0.8362, 0.0053, 0.0136], ["N", 0.6643, 0.1622, 0.0136], ["N", 0.8304, 0.4988, 0.0155], ["N", 0.0003, 0.8369, 0.0153], ["N", 0.0011, 0.3347, 0.014], ["Ga", 0.1674, 0.6662, 0.0578], ["Ga", 0.3341, 0.001, 0.0572], ["Ga", 0.1683, 0.1679, 0.0566], ["Ga", 0.3337, 0.4998, 0.0574], ["Ga", 0.4993, 0.8337, 0.0582], ["Ga", 0.4997, 0.3325, 0.0573], ["Ga", 0.6661, 0.6664, 0.0578], ["Ga", 0.8345, 0.0018, 0.0572], ["Ga", 0.6667, 0.1659, 0.0569], ["Ga", 0.8324, 0.4991, 0.0581], ["Ga", 0.0, 0.8345, 0.0582], ["Ga", 0.0003, 0.3328, 0.0572], ["N", 0.0, 0.5, 0.0716], ["N", 0.1667, 0.8333, 0.0716], ["N", 0.0, 0.0, 0.0716], ["N", 0.1667, 0.3333, 0.0716], ["N", 0.3333, 0.6667, 0.0716], ["N", 0.3333, 0.1667, 0.0716], ["N", 0.5, 0.5, 0.0716], ["N", 0.6667, 0.8333, 0.0716], ["N", 0.5, 0.0, 0.0716], ["N", 0.6667, 0.3333, 0.0716], ["N", 0.8333, 0.6667, 0.0716], ["N", 0.8333, 0.1667, 0.0716], ["Ga", 0.0, 0.5, 0.115], ["Ga", 0.1667, 0.8333, 0.115], ["Ga", 0.0, 0.0, 0.115], ["Ga", 0.1667, 0.3333, 0.115], ["Ga", 0.3333, 0.6667, 0.115], ["Ga", 0.3333, 0.1667, 0.115], ["Ga", 0.5, 0.5, 0.115], ["Ga", 0.6667, 0.8333, 0.115], ["Ga", 0.5, 0.0, 0.115], ["Ga", 0.6667, 0.3333, 0.115], ["Ga", 0.8333, 0.6667, 0.115], ["Ga", 0.8333, 0.1667, 0.115], ["N", 0.1667, 0.6667, 0.1291], ["N", 0.3333, 1.0, 0.1291], ["N", 0.1667, 0.1667, 0.1291], ["N", 0.3333, 0.5, 0.1291], ["N", 0.5, 0.8333, 0.1291], ["N", 0.5, 0.3333, 0.1291], ["N", 0.6667, 0.6667, 0.1291], ["N", 0.8333, 1.0, 0.1291], ["N", 0.6667, 0.1667, 0.1291], ["N", 0.8333, 0.5, 0.1291], ["N", 0.0, 0.8333, 0.1291], ["N", 1.0, 0.3333, 0.1291], ["Ga", 0.1667, 0.6667, 0.1724], ["Ga", 0.3333, 1.0, 0.1724], ["Ga", 0.1667, 0.1667, 0.1724], ["Ga", 0.3333, 0.5, 0.1724], ["Ga", 0.5, 0.8333, 0.1724], ["Ga", 0.5, 0.3333, 0.1724], ["Ga", 0.6667, 0.6667, 0.1724], ["Ga", 0.8333, 1.0, 0.1724], ["Ga", 0.6667, 0.1667, 0.1724], ["Ga", 0.8333, 0.5, 0.1724], ["Ga", 0.0, 0.8333, 0.1724], ["Ga", 1.0, 0.3333, 0.1724], ["N", 0.0, 0.5, 0.1866], ["N", 0.1667, 0.8333, 0.1866], ["N", 0.0, 0.0, 0.1866], ["N", 0.1667, 0.3333, 0.1866], ["N", 0.3333, 0.6667, 0.1866], ["N", 0.3333, 0.1667, 0.1866], ["N", 0.5, 0.5, 0.1866], ["N", 0.6667, 0.8333, 0.1866], ["N", 0.5, 0.0, 0.1866], ["N", 0.6667, 0.3333, 0.1866], ["N", 0.8333, 0.6667, 0.1866], ["N", 0.8333, 0.1667, 0.1866], ["Ga", 0.0, 0.5, 0.2299], ["Ga", 0.1667, 0.8333, 0.2299], ["Ga", 0.0, 0.0, 0.2299], ["Ga", 0.1667, 0.3333, 0.2299], ["Ga", 0.3333, 0.6667, 0.2299], ["Ga", 0.3333, 0.1667, 0.2299], ["Ga", 0.5, 0.5, 0.2299], ["Ga", 0.6667, 0.8333, 0.2299], ["Ga", 0.5, 0.0, 0.2299], ["Ga", 0.6667, 0.3333, 0.2299], ["Ga", 0.8333, 0.6667, 0.2299], ["Ga", 0.8333, 0.1667, 0.2299], ["N", 0.1667, 0.6667, 0.2441], ["N", 0.3333, 1.0, 0.2441], ["N", 0.1667, 0.1667, 0.2441], ["N", 0.3333, 0.5, 0.2441], ["N", 0.5, 0.8333, 0.2441], ["N", 0.5, 0.3333, 0.2441], ["N", 0.6667, 0.6667, 0.2441], ["N", 0.8333, 1.0, 0.2441], ["N", 0.6667, 0.1667, 0.2441], ["N", 0.8333, 0.5, 0.2441], ["N", 0.0, 0.8333, 0.2441], ["N", 1.0, 0.3333, 0.2441], ["H", 0.3333, 1.0, 0.2666], ["H", 0.1667, 0.1667, 0.2666], ["H", 0.3333, 0.5, 0.2666], ["H", 0.5, 0.8333, 0.2666], ["H", 0.6667, 0.6667, 0.2666], ["H", 0.6667, 0.1667, 0.2666], ["H", 0.8333, 0.5, 0.2666], ["H", 0.0, 0.8333, 0.2666], ["H", 1.0, 0.3333, 0.2666], ["O", 0.9273, 0.556, 0.8656], ["Zr", 0.1883, 0.3688, 0.9175], ["O", 0.0178, 0.425, 0.9107], ["O", 0.2444, 0.9227, 0.7558], ["Zr", 0.5063, 0.345, 0.9336], ["O", 0.985, 0.6654, 0.9168], ["O", 0.3785, 0.6908, 0.9599], ["P", 0.8637, 0.0319, 0.8361], ["O", 0.8723, 0.8724, 0.7154], ["O", 0.1843, 0.7405, 0.7113], ["O", 0.8593, 0.6351, 0.7589], ["O", 0.059, 0.2899, 0.7283], ["P", 0.5547, 0.4623, 0.8077], ["O", 0.9815, 0.5374, 0.9617], ["Zr", 0.7353, 0.5083, 0.868], ["O", 0.6338, 0.3323, 0.662], ["O", 0.068, 0.2999, 0.7828], ["Zr", 0.5277, 0.9297, 0.8211], ["O", 0.8159, 0.0128, 0.8679], ["O", 0.3094, 0.6211, 0.6598], ["O", 0.2513, 0.8062, 0.9042], ["O", 0.0457, 0.1604, 0.9126], ["Zr", 0.6373, 0.9987, 0.7492], ["Zr", 0.6858, 0.8261, 0.8887], ["O", 0.921, 0.9296, 0.8323], ["O", 0.9125, 0.8893, 0.7776], ["O", 0.1349, 0.8046, 0.9606], ["P", 0.976, 0.2983, 0.7542], ["O", 0.8069, 0.13, 0.6607], ["O", 0.7195, 0.3479, 0.7723], ["O", 0.6499, 0.8632, 0.6582], ["P", 0.0086, 0.0184, 0.9259], ["O", 0.6463, 0.1833, 0.725], ["O", 0.946, 0.3825, 0.8183], ["O", 0.6814, 0.4171, 0.7214], ["Zr", 0.4809, 0.1779, 0.6871], ["O", 0.692, 0.4261, 0.9098], ["O", 0.7465, 0.0066, 0.8157], ["O", 0.4523, 0.3043, 0.8038], ["O", 0.1281, 0.6524, 0.7917], ["P", 0.9908, 0.8859, 0.8044], ["O", 0.2031, 0.6593, 0.8454], ["O", 0.122, 0.9833, 0.9154], ["O", 0.4196, 0.316, 0.7002], ["O", 0.6673, 0.3235, 0.9601], ["O", 0.3746, 0.7117, 0.8084], ["P", 0.0465, 0.3308, 0.8156], ["P", 0.1136, 0.7373, 0.6806], ["O", 0.1133, 0.0619, 0.7006], ["P", 0.6732, 0.9996, 0.6723], ["O", 0.538, 0.0385, 0.8584], ["P", 0.5776, 0.163, 0.8787], ["Zr", 0.3676, 0.5875, 0.8473], ["O", 0.4541, 0.1279, 0.9012], ["O", 0.5288, 0.8228, 0.9156], ["O", 0.6226, 0.6369, 0.7173], ["O", 0.4204, 0.8587, 0.7364], ["Zr", 0.2248, 0.2621, 0.716], ["O", 0.2212, 0.8343, 0.6582], ["P", 0.2408, 0.729, 0.8139], ["P", 0.9825, 0.9247, 0.6923], ["O", 0.8392, 0.1634, 0.758], ["Zr", 0.8172, 0.3316, 0.9305], ["O", 0.3155, 0.4858, 0.7053], ["P", 0.9906, 0.6751, 0.9497], ["P", 0.3027, 0.8844, 0.7292], ["O", 0.1866, 0.3798, 0.9598], ["Zr", 0.7365, 0.7279, 0.7521], ["O", 0.7651, 0.6278, 0.6604], ["O", 0.204, 0.3547, 0.6606], ["O", 0.6962, 0.6626, 0.8802], ["O", 0.5225, 0.4848, 0.9612], ["O", 0.7013, 0.4933, 0.8201], ["O", 0.5463, 0.0211, 0.6625], ["O", 0.3392, 0.9955, 0.706], ["O", 0.4894, 0.5075, 0.8333], ["O", 0.6509, 0.8428, 0.7641], ["O", 0.3562, 0.3519, 0.9101], ["Zr", 0.3219, 0.1223, 0.7794], ["O", 0.7021, 0.1867, 0.8983], ["O", 0.0176, 0.0279, 0.9598], ["O", 0.6792, 0.9847, 0.7049], ["O", 0.5385, 0.7809, 0.8549], ["O", 0.8629, 0.9064, 0.9165], ["O", 0.9733, 0.4332, 0.7556], ["O", 0.362, 0.1515, 0.9574], ["O", 0.1424, 0.0063, 0.8049], ["Zr", 0.1071, 0.6103, 0.8875], ["O", 0.9913, 0.183, 0.8324], ["O", 0.2377, 0.2042, 0.7557], ["O", 0.4658, 0.5179, 0.6596], ["O", 0.6421, 0.8616, 0.9633], ["O", 0.3103, 0.8867, 0.8178], ["O", 0.0258, 0.5917, 0.667], ["O", 0.5481, 0.0331, 0.7856], ["O", 0.4675, 0.9471, 0.9566], ["O", 0.1908, 0.4145, 0.8287], ["O", 0.9671, 0.7445, 0.8136], ["P", 0.6394, 0.298, 0.7436], ["O", 0.8697, 0.6885, 0.9623], ["Zr", 0.9001, 0.5368, 0.7869], ["Zr", 0.2927, 0.9711, 0.9258], ["Zr", 0.6232, 0.5089, 0.6891], ["O", 0.5838, 0.5534, 0.7806], ["O", 0.9417, 0.9449, 0.6609], ["O", 0.0192, 0.8004, 0.6892], ["O", 0.481, 0.2219, 0.75], ["P", 0.5034, 0.8277, 0.9484], ["O", 0.6058, 0.2889, 0.8603], ["P", 0.3229, 0.4997, 0.6724], ["O", 0.2682, 0.5413, 0.8869], ["O", 0.8431, 0.2141, 0.9586], ["O", 0.3446, 0.1286, 0.6565]]}, "structure_after_r2scan": {"lattice_angstrom": [[9.567, 5.524, 0.0], [-9.567, 5.524, 0.0], [0.0, 0.0, 45.186]], "sites_fractional": [["Ga", 0.0022, 0.5133, 0.6243], ["Ga", 0.1723, 0.8369, 0.6187], ["Ga", 0.9944, 0.9938, 0.6219], ["Ga", 0.1669, 0.3329, 0.6201], ["Ga", 0.3318, 0.6654, 0.6195], ["Ga", 0.3343, 0.1658, 0.6195], ["Ga", 0.4982, 0.5039, 0.6184], ["Ga", 0.6654, 0.8356, 0.6185], ["Ga", 0.4997, 0.0023, 0.6209], ["Ga", 0.664, 0.3352, 0.6227], ["Ga", 0.8253, 0.6633, 0.6229], ["Ga", 0.8306, 0.1658, 0.621], ["N", 0.1661, 0.6657, 0.6063], ["N", 0.336, 0.9997, 0.6047], ["N", 0.1619, 0.1626, 0.6078], ["N", 0.3301, 0.4989, 0.6048], ["N", 0.4953, 0.8336, 0.6062], ["N", 0.4995, 0.3375, 0.6063], ["N", 0.6646, 0.6698, 0.6057], ["N", 0.8354, 0.0021, 0.6058], ["N", 0.6663, 0.1698, 0.6068], ["N", 0.8337, 0.5, 0.6081], ["N", 0.9982, 0.8289, 0.608], ["N", 0.9991, 0.3392, 0.6102], ["Ga", 0.1661, 0.6657, 0.5634], ["Ga", 0.3344, 0.9998, 0.5626], ["Ga", 0.1657, 0.1655, 0.5639], ["Ga", 0.3332, 0.5, 0.5625], ["Ga", 0.4989, 0.8337, 0.5633], ["Ga", 0.5006, 0.3339, 0.5635], ["Ga", 0.667, 0.6672, 0.5631], ["Ga", 0.8342, 0.0006, 0.5632], ["Ga", 0.6663, 0.1674, 0.5639], ["Ga", 0.8335, 0.4998, 0.5646], ["Ga", 0.999, 0.8323, 0.5642], ["Ga", 0.9995, 0.335, 0.5647], ["N", 0.0, 0.5, 0.5493], ["N", 0.1667, 0.8333, 0.5493], ["N", 0.0, 0.0, 0.5493], ["N", 0.1667, 0.3333, 0.5493], ["N", 0.3333, 0.6667, 0.5493], ["N", 0.3333, 0.1667, 0.5493], ["N", 0.5, 0.5, 0.5493], ["N", 0.6667, 0.8333, 0.5493], ["N", 0.5, 0.0, 0.5493], ["N", 0.6667, 0.3333, 0.5493], ["N", 0.8333, 0.6667, 0.5493], ["N", 0.8333, 0.1667, 0.5493], ["Ga", 0.0, 0.5, 0.506], ["Ga", 0.1667, 0.8333, 0.506], ["Ga", 0.0, 0.0, 0.506], ["Ga", 0.1667, 0.3333, 0.506], ["Ga", 0.3333, 0.6667, 0.506], ["Ga", 0.3333, 0.1667, 0.506], ["Ga", 0.5, 0.5, 0.506], ["Ga", 0.6667, 0.8333, 0.506], ["Ga", 0.5, 0.0, 0.506], ["Ga", 0.6667, 0.3333, 0.506], ["Ga", 0.8333, 0.6667, 0.506], ["Ga", 0.8333, 0.1667, 0.506], ["N", 0.1667, 0.6667, 0.4918], ["N", 0.3333, 1.0, 0.4918], ["N", 0.1667, 0.1667, 0.4918], ["N", 0.3333, 0.5, 0.4918], ["N", 0.5, 0.8333, 0.4918], ["N", 0.5, 0.3333, 0.4918], ["N", 0.6667, 0.6667, 0.4918], ["N", 0.8333, 1.0, 0.4918], ["N", 0.6667, 0.1667, 0.4918], ["N", 0.8333, 0.5, 0.4918], ["N", 0.0, 0.8333, 0.4918], ["N", 1.0, 0.3333, 0.4918], ["Ga", 0.1667, 0.6667, 0.4485], ["Ga", 0.3333, 1.0, 0.4485], ["Ga", 0.1667, 0.1667, 0.4485], ["Ga", 0.3333, 0.5, 0.4485], ["Ga", 0.5, 0.8333, 0.4485], ["Ga", 0.5, 0.3333, 0.4485], ["Ga", 0.6667, 0.6667, 0.4485], ["Ga", 0.8333, 1.0, 0.4485], ["Ga", 0.6667, 0.1667, 0.4485], ["Ga", 0.8333, 0.5, 0.4485], ["Ga", 0.0, 0.8333, 0.4485], ["Ga", 1.0, 0.3333, 0.4485], ["N", 0.0, 0.5, 0.4343], ["N", 0.1667, 0.8333, 0.4343], ["N", 0.0, 0.0, 0.4343], ["N", 0.1667, 0.3333, 0.4343], ["N", 0.3333, 0.6667, 0.4343], ["N", 0.3333, 0.1667, 0.4343], ["N", 0.5, 0.5, 0.4343], ["N", 0.6667, 0.8333, 0.4343], ["N", 0.5, 0.0, 0.4343], ["N", 0.6667, 0.3333, 0.4343], ["N", 0.8333, 0.6667, 0.4343], ["N", 0.8333, 0.1667, 0.4343], ["Ga", 0.0, 0.5, 0.391], ["Ga", 0.1667, 0.8333, 0.391], ["Ga", 0.0, 0.0, 0.391], ["Ga", 0.1667, 0.3333, 0.391], ["Ga", 0.3333, 0.6667, 0.391], ["Ga", 0.3333, 0.1667, 0.391], ["Ga", 0.5, 0.5, 0.391], ["Ga", 0.6667, 0.8333, 0.391], ["Ga", 0.5, 0.0, 0.391], ["Ga", 0.6667, 0.3333, 0.391], ["Ga", 0.8333, 0.6667, 0.391], ["Ga", 0.8333, 0.1667, 0.391], ["N", 0.1667, 0.6667, 0.3769], ["N", 0.3333, 1.0, 0.3769], ["N", 0.1667, 0.1667, 0.3769], ["N", 0.3333, 0.5, 0.3769], ["N", 0.5, 0.8333, 0.3769], ["N", 0.5, 0.3333, 0.3769], ["N", 0.6667, 0.6667, 0.3769], ["N", 0.8333, 1.0, 0.3769], ["N", 0.6667, 0.1667, 0.3769], ["N", 0.8333, 0.5, 0.3769], ["N", 0.0, 0.8333, 0.3769], ["N", 1.0, 0.3333, 0.3769], ["H", 0.3333, 1.0, 0.3543], ["H", 0.1667, 0.1667, 0.3543], ["H", 0.3333, 0.5, 0.3543], ["H", 0.5, 0.8333, 0.3543], ["H", 0.6667, 0.6667, 0.3543], ["H", 0.6667, 0.1667, 0.3543], ["H", 0.8333, 0.5, 0.3543], ["H", 0.0, 0.8333, 0.3543], ["H", 1.0, 0.3333, 0.3543], ["Ga", 0.9981, 0.4992, 0.0021], ["Ga", 0.1646, 0.8308, 0.0025], ["Ga", 0.0028, 0.0034, 0.0], ["Ga", 0.1703, 0.3374, 0.9985], ["Ga", 0.3373, 0.6651, 0.0008], ["Ga", 0.3368, 0.1666, 0.9976], ["Ga", 0.5022, 0.4983, 0.9996], ["Ga", 0.6674, 0.8372, 0.0027], ["Ga", 0.4984, 0.9969, 0.9998], ["Ga", 0.6655, 0.3303, 0.0], ["Ga", 0.8328, 0.6671, 0.0023], ["Ga", 0.835, 0.1703, 0.9976], ["N", 0.1692, 0.6652, 0.0143], ["N", 0.3326, 0.9978, 0.0133], ["N", 0.1715, 0.1698, 0.0129], ["N", 0.3375, 0.501, 0.0144], ["N", 0.4984, 0.834, 0.0158], ["N", 0.4996, 0.3301, 0.0146], ["N", 0.6677, 0.6693, 0.0142], ["N", 0.837, 0.0049, 0.0136], ["N", 0.6647, 0.1615, 0.0136], ["N", 0.831, 0.4988, 0.0153], ["N", 0.0011, 0.8365, 0.0151], ["N", 0.002, 0.3347, 0.0139], ["Ga", 0.1675, 0.6662, 0.0577], ["Ga", 0.3341, 0.0009, 0.0571], ["Ga", 0.1684, 0.1679, 0.0565], ["Ga", 0.3338, 0.4997, 0.0572], ["Ga", 0.4993, 0.8337, 0.0582], ["Ga", 0.4997, 0.3325, 0.0571], ["Ga", 0.6661, 0.6664, 0.0576], ["Ga", 0.8345, 0.0019, 0.0571], ["Ga", 0.6666, 0.1658, 0.0569], ["Ga", 0.8323, 0.4991, 0.058], ["Ga", 1.0, 0.8344, 0.058], ["Ga", 0.0004, 0.3329, 0.0571], ["N", 0.0, 0.5, 0.0716], ["N", 0.1667, 0.8333, 0.0716], ["N", 0.0, 0.0, 0.0716], ["N", 0.1667, 0.3333, 0.0716], ["N", 0.3333, 0.6667, 0.0716], ["N", 0.3333, 0.1667, 0.0716], ["N", 0.5, 0.5, 0.0716], ["N", 0.6667, 0.8333, 0.0716], ["N", 0.5, 0.0, 0.0716], ["N", 0.6667, 0.3333, 0.0716], ["N", 0.8333, 0.6667, 0.0716], ["N", 0.8333, 0.1667, 0.0716], ["Ga", 0.0, 0.5, 0.115], ["Ga", 0.1667, 0.8333, 0.115], ["Ga", 0.0, 0.0, 0.115], ["Ga", 0.1667, 0.3333, 0.115], ["Ga", 0.3333, 0.6667, 0.115], ["Ga", 0.3333, 0.1667, 0.115], ["Ga", 0.5, 0.5, 0.115], ["Ga", 0.6667, 0.8333, 0.115], ["Ga", 0.5, 0.0, 0.115], ["Ga", 0.6667, 0.3333, 0.115], ["Ga", 0.8333, 0.6667, 0.115], ["Ga", 0.8333, 0.1667, 0.115], ["N", 0.1667, 0.6667, 0.1291], ["N", 0.3333, 1.0, 0.1291], ["N", 0.1667, 0.1667, 0.1291], ["N", 0.3333, 0.5, 0.1291], ["N", 0.5, 0.8333, 0.1291], ["N", 0.5, 0.3333, 0.1291], ["N", 0.6667, 0.6667, 0.1291], ["N", 0.8333, 1.0, 0.1291], ["N", 0.6667, 0.1667, 0.1291], ["N", 0.8333, 0.5, 0.1291], ["N", 0.0, 0.8333, 0.1291], ["N", 1.0, 0.3333, 0.1291], ["Ga", 0.1667, 0.6667, 0.1724], ["Ga", 0.3333, 1.0, 0.1724], ["Ga", 0.1667, 0.1667, 0.1724], ["Ga", 0.3333, 0.5, 0.1724], ["Ga", 0.5, 0.8333, 0.1724], ["Ga", 0.5, 0.3333, 0.1724], ["Ga", 0.6667, 0.6667, 0.1724], ["Ga", 0.8333, 1.0, 0.1724], ["Ga", 0.6667, 0.1667, 0.1724], ["Ga", 0.8333, 0.5, 0.1724], ["Ga", 0.0, 0.8333, 0.1724], ["Ga", 1.0, 0.3333, 0.1724], ["N", 0.0, 0.5, 0.1866], ["N", 0.1667, 0.8333, 0.1866], ["N", 0.0, 0.0, 0.1866], ["N", 0.1667, 0.3333, 0.1866], ["N", 0.3333, 0.6667, 0.1866], ["N", 0.3333, 0.1667, 0.1866], ["N", 0.5, 0.5, 0.1866], ["N", 0.6667, 0.8333, 0.1866], ["N", 0.5, 0.0, 0.1866], ["N", 0.6667, 0.3333, 0.1866], ["N", 0.8333, 0.6667, 0.1866], ["N", 0.8333, 0.1667, 0.1866], ["Ga", 0.0, 0.5, 0.2299], ["Ga", 0.1667, 0.8333, 0.2299], ["Ga", 0.0, 0.0, 0.2299], ["Ga", 0.1667, 0.3333, 0.2299], ["Ga", 0.3333, 0.6667, 0.2299], ["Ga", 0.3333, 0.1667, 0.2299], ["Ga", 0.5, 0.5, 0.2299], ["Ga", 0.6667, 0.8333, 0.2299], ["Ga", 0.5, 0.0, 0.2299], ["Ga", 0.6667, 0.3333, 0.2299], ["Ga", 0.8333, 0.6667, 0.2299], ["Ga", 0.8333, 0.1667, 0.2299], ["N", 0.1667, 0.6667, 0.2441], ["N", 0.3333, 1.0, 0.2441], ["N", 0.1667, 0.1667, 0.2441], ["N", 0.3333, 0.5, 0.2441], ["N", 0.5, 0.8333, 0.2441], ["N", 0.5, 0.3333, 0.2441], ["N", 0.6667, 0.6667, 0.2441], ["N", 0.8333, 1.0, 0.2441], ["N", 0.6667, 0.1667, 0.2441], ["N", 0.8333, 0.5, 0.2441], ["N", 0.0, 0.8333, 0.2441], ["N", 1.0, 0.3333, 0.2441], ["H", 0.3333, 1.0, 0.2666], ["H", 0.1667, 0.1667, 0.2666], ["H", 0.3333, 0.5, 0.2666], ["H", 0.5, 0.8333, 0.2666], ["H", 0.6667, 0.6667, 0.2666], ["H", 0.6667, 0.1667, 0.2666], ["H", 0.8333, 0.5, 0.2666], ["H", 0.0, 0.8333, 0.2666], ["H", 1.0, 0.3333, 0.2666], ["O", 0.9307, 0.5503, 0.8651], ["Zr", 0.1911, 0.365, 0.9171], ["O", 0.0216, 0.4232, 0.911], ["O", 0.2418, 0.9162, 0.7551], ["Zr", 0.5087, 0.3417, 0.9336], ["O", 0.9871, 0.6621, 0.9166], ["O", 0.3798, 0.6884, 0.9598], ["P", 0.8659, 0.0322, 0.8367], ["O", 0.8758, 0.8753, 0.716], ["O", 0.1846, 0.7346, 0.7108], ["O", 0.8604, 0.6287, 0.7593], ["O", 0.0621, 0.2884, 0.7283], ["P", 0.5563, 0.4563, 0.8077], ["O", 0.982, 0.5346, 0.9616], ["Zr", 0.7394, 0.5051, 0.868], ["O", 0.6367, 0.3279, 0.6624], ["O", 0.0662, 0.2908, 0.783], ["Zr", 0.5313, 0.9272, 0.8213], ["O", 0.8161, 0.0108, 0.8684], ["O", 0.3113, 0.6204, 0.6601], ["O", 0.254, 0.8032, 0.9043], ["O", 0.0492, 0.1565, 0.9123], ["Zr", 0.6367, 0.9908, 0.7493], ["Zr", 0.6877, 0.8221, 0.8888], ["O", 0.922, 0.929, 0.8325], ["O", 0.9153, 0.887, 0.7779], ["O", 0.1368, 0.8014, 0.9604], ["P", 0.976, 0.2915, 0.7543], ["O", 0.805, 0.1229, 0.661], ["O", 0.7178, 0.342, 0.7725], ["O", 0.6481, 0.8568, 0.658], ["P", 0.0107, 0.0146, 0.9259], ["O", 0.6486, 0.1774, 0.7254], ["O", 0.9455, 0.3766, 0.818], ["O", 0.6801, 0.4088, 0.7212], ["Zr", 0.484, 0.1752, 0.688], ["O", 0.6965, 0.4237, 0.9099], ["O", 0.7515, 0.0108, 0.8158], ["O", 0.4551, 0.2986, 0.8034], ["O", 0.1285, 0.6501, 0.7924], ["P", 0.9917, 0.8834, 0.8051], ["O", 0.2074, 0.6596, 0.8457], ["O", 0.1237, 0.9786, 0.9159], ["O", 0.4199, 0.3131, 0.7002], ["O", 0.6684, 0.3202, 0.9601], ["O", 0.3761, 0.7096, 0.8083], ["P", 0.0476, 0.327, 0.8155], ["P", 0.1114, 0.7337, 0.6808], ["O", 0.1196, 0.0603, 0.7009], ["P", 0.6704, 0.9925, 0.6723], ["O", 0.5396, 0.035, 0.8587], ["P", 0.5804, 0.1594, 0.8792], ["Zr", 0.3703, 0.5845, 0.8468], ["O", 0.4575, 0.125, 0.9017], ["O", 0.529, 0.8198, 0.9154], ["O", 0.6296, 0.6362, 0.7176], ["O", 0.4172, 0.8472, 0.7375], ["Zr", 0.228, 0.2606, 0.717], ["O", 0.2171, 0.8328, 0.6583], ["P", 0.243, 0.7277, 0.8142], ["P", 0.9862, 0.9244, 0.693], ["O", 0.8401, 0.1551, 0.7571], ["Zr", 0.8203, 0.3301, 0.9304], ["O", 0.3189, 0.4852, 0.7056], ["P", 0.9921, 0.6726, 0.9495], ["P", 0.3032, 0.8767, 0.7292], ["O", 0.1891, 0.3742, 0.9594], ["Zr", 0.7402, 0.7254, 0.7529], ["O", 0.7637, 0.6224, 0.6602], ["O", 0.2058, 0.3544, 0.6608], ["O", 0.698, 0.6587, 0.8798], ["O", 0.5253, 0.4837, 0.9608], ["O", 0.703, 0.4881, 0.8202], ["O", 0.545, 0.0157, 0.6622], ["O", 0.3459, 0.9882, 0.7058], ["O", 0.49, 0.5014, 0.833], ["O", 0.6513, 0.837, 0.7653], ["O", 0.3602, 0.3499, 0.9098], ["Zr", 0.323, 0.1146, 0.7796], ["O", 0.7051, 0.1827, 0.8986], ["O", 0.0162, 0.0239, 0.9598], ["O", 0.6727, 0.9748, 0.7048], ["O", 0.5433, 0.7772, 0.8543], ["O", 0.8653, 0.9025, 0.9161], ["O", 0.9717, 0.4254, 0.7562], ["O", 0.3638, 0.1499, 0.9575], ["O", 0.1439, 0.0024, 0.8054], ["Zr", 0.1097, 0.6071, 0.8874], ["O", 0.9957, 0.1829, 0.8335], ["O", 0.2398, 0.1986, 0.7562], ["O", 0.4676, 0.517, 0.6599], ["O", 0.6429, 0.8617, 0.9632], ["O", 0.3127, 0.8855, 0.8176], ["O", 0.0241, 0.589, 0.6669], ["O", 0.549, 0.0283, 0.7856], ["O", 0.4661, 0.944, 0.9563], ["O", 0.1931, 0.4144, 0.8278], ["O", 0.966, 0.7418, 0.8145], ["P", 0.6394, 0.2908, 0.7438], ["O", 0.8718, 0.6871, 0.9619], ["Zr", 0.8999, 0.5308, 0.7874], ["Zr", 0.2954, 0.9672, 0.926], ["Zr", 0.624, 0.5053, 0.6895], ["O", 0.5854, 0.5469, 0.7805], ["O", 0.9468, 0.9446, 0.6615], ["O", 0.0177, 0.7961, 0.6903], ["O", 0.48, 0.2142, 0.7491], ["P", 0.504, 0.8255, 0.9482], ["O", 0.609, 0.2856, 0.8608], ["P", 0.3248, 0.4989, 0.6727], ["O", 0.2695, 0.5367, 0.8863], ["O", 0.8465, 0.2138, 0.9586], ["O", 0.3511, 0.127, 0.6567]]}, "definitions": "The barrier for holes is the channel's valence edge less the insulator's, and that for electrons is the insulator's conduction edge less the channel's. By our own rule, the glass's valence edge passes over one filled level for every 20 anions, which in oxides usually puts it 0.2 to 0.7 eV under the highest, and with nitrogen can put it further. Its conduction edge passes over up to as many empty levels that are spread over fewer than ten atoms.", "run_times": ["r²SCAN and HSE06 on the channel's crystal (4 atoms): 11 s on 16 vCPUs (Intel Xeon).", "melt, quench and vibrations of the glass with PET-MAD, 6 runs (104 atoms): 822 to 900 s each on 4 vCPUs (Intel Xeon).", "r²SCAN relaxation of the glass in the DFT code, 6 runs (104 atoms): 122 to 902 s each on 16 vCPUs (AMD EPYC, Intel Xeon).", "levels of the glass in the DFT code, once with HSE06 and twice with dielectric-dependent PBE0, 6 runs (104 atoms): 188 to 591 s each on 16 vCPUs (AMD EPYC, Intel Xeon).", "melt and quench of the insulator on the channel with PET-MAD, 10 runs (281 atoms): 663 to 1,721 s each on 16 vCPUs (AMD EPYC, Intel Xeon).", "r²SCAN relaxation of the stack in the DFT code, 10 runs (371 atoms): 342 to 824 s each on 16 vCPUs (AMD EPYC, Intel Xeon)."]}